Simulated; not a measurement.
{"formula": "VCrIr2", "space_group": "P4/mmm", "property": "magnetocrystalline anisotropy and orbital moments", "method": {"name": "r²SCAN with spin–orbit coupling, in the projected form, by second variation, summed by tetrahedra", "program": "dft", "known_error": "On 20 ferromagnetic metals in our tests, given their measured structures and orders, it had the measured easy direction for 16 and the anisotropy constant within a factor of two for 10, but another order can reverse its sign. r²SCAN has no unique form for spins that can tilt. On 60 random magnets with small cells, in the DFT code but with smearing, older PAW data and coarser k-meshes, the spin–orbit part in its multicollinear form, which we trust less, differed from the projected form's by a median of 21%, and had the other sign for 6. In the projected form, second variation came within 10% of self-consistent runs for 56 of the 58 of those that had both."}, "notes": ["With so heavy an element, second variation can be a third off a self-consistent result.", "The anisotropy is for 0 K, and includes the dipolar energy. We haven't tested the orbital moments against measurements.", "The remaining notes are on the crystal's structure and ground state.", "r²SCAN puts the magnetic metals Cr, Fe and Co too low in energy beside many of their compounds, so one that has been made can seem unstable, most of all where that element is among its competing phases.", "r²SCAN can give a metal moments that are too large, or that the real one lacks, and can choose the wrong order."], "structure": {"cell": {"a": 3.884, "c": 3.609}, "sites": [["V", "1a", 0, 0, 0], ["Cr", "1c", 0.5, 0.5, 0], ["Ir", "2e", 0, 0.5, 0.5]], "relaxed_in": "r²SCAN", "starting_structure": "a calculated one from the Alexandria database"}, "values": {"anisotropy_constant_MJ_per_m3": 2.09, "anisotropy_energy_meV_per_magnetic_atom": 0.71, "easy_axis": "c", "direction_is_clear_of_the_k_point_error": true, "orbital_moments_μB": {"spins along c": {"Cr": 0.039}, "spins along a": {"Cr": 0.038}}}, "ground_state": {"method": "r²SCAN", "program": "dft", "energy_above_hull_meV_per_atom": 18, "magnetic_order": "antiferromagnetic"}, "notes_on_the_results": {"notes": ["In the calculated order, spins are opposed in all of the Cr–Cr pairs at 3.61 Å and in all at 3.88 Å. The real crystal's pattern can be another.", "Spin–orbit coupling is added to the collinear state by second variation. In r²SCAN the spin moments within atomic spheres are Cr ±2.54 μB.", "The easy axis is c. Spins at right angles to it, along a, cost 0.71 meV per magnetic atom more, so K = 2.09 MJ/m³, to within about 0.09 from the k-points and how they are summed.", "In meV per magnetic atom, the energy along a less that along c is made of +0.76 from spin–orbit coupling in second variation with smearing, −0.04 from removing the smearing and −0.01 from the dipolar fields between the atoms (without a sample's shape). Half the change in each element's spin–orbit energy is V −0.04, Cr −0.07, Ir +0.85. That splits what two elements cause together equally between them, and would add up to the first part if second order were exact.", "Orbital moments are means over a site's atoms, projected on orthogonalised (Löwdin) atomic orbitals, in second variation, and positive where parallel to the atom's spin.", "The dipolar part is summed over the spin density of the run without spin–orbit coupling. It leaves out each atom's field on itself, taking an atom to be all the points that lie nearest to it.", "In its projected form, r²SCAN sees the spin density only along the direction that is being tested, so a tilt of the spins away from that direction has no exchange field.", "The finest k-mesh has 2,744 points. The directions' energies are summed on it by tetrahedra, which have no smearing but converge more slowly with the k-mesh. The density, the spin and orbital moments and the elements' shares have a Gaussian smearing of 0.1 eV. The PAW data and the cutoff, of 627 eV, are the defaults of the DFT code."]}, "run_times": {"this_property": ["r²SCAN single point (8 atoms, 7×7×7 k-mesh, spin-polarised): 25 s on 4 vCPUs (Intel Xeon).", "NumPy and SciPy, dipolar sum over the spin density: 5 s on 4 vCPUs (Intel Xeon).", "r²SCAN single point with force-theorem magnetic anisotropy, continued from the converged state (8 atoms, 7×7×7 k-mesh, 14×14×14 k-mesh for the non-self-consistent bands, spin-polarised): 4.7 min on 4 vCPUs (Intel Xeon).", "Together these used 21 vCPU-minutes."]}}